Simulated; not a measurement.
{"formula": "Rb2Pu3O8(TeO3)2", "space_group": "P-1", "property": "magnetic ordering temperature, exchange couplings and magnons", "method": {"name": "r²SCAN+U (U = 1 eV on Pu) fit to collinear orders' energies, with a classical Monte Carlo", "program": "The DFT code and UppASD 6.0.2", "known_error": "Our tests had too few crystals with such spins to give its error."}, "notes": ["These values belong to the calculated collinear order, which may well not be the real one, and another order would have others.", "The couplings are from the energies of collinear orders, with the relaxed crystal held. 16 runs were made, in cells of up to 42 atoms. The k-meshes have 16 to 36 points.", "The Curie–Weiss temperature is much rougher than an ordering temperature, and can have the wrong sign where couplings compete.", "With the same couplings, quantum spins S would have mean-field and Curie–Weiss temperatures (S + 1)/S times as large as these classical ones.", "With a U the couplings and magnons may still be too strong. Classical spins order too low, which can hide that in the temperature.", "An element's sites are numbered as they come in the structure.", "The remaining notes are on the crystal's structure and ground state.", "With spin–orbit coupling a gap in r²SCAN+U is usually too narrow, so it needn't be nearer the real one than the gap without.", "r²SCAN+U can choose the wrong magnetic order, or give one to a crystal that really has none."], "caution": "Some of these results are doubtful; see the notes after them.", "structure": {"cell": {"a": 6.969, "b": 7.066, "c": 8.281, "alpha": 105.25, "beta": 100.32, "gamma": 100.39}, "sites": [["Rb", "2i", 0.2895, 0.6163, 0.1766], ["Pu", "1a", 0, 0, 0], ["Pu", "2i", 0.3983, 0.8266, 0.7733], ["Te", "2i", 0.1468, 0.312, 0.4666], ["O", "2i", 0.0332, 0.7646, 0.7512], ["O", "2i", 0.0412, 0.2015, 0.9081], ["O", "2i", 0.2023, 0.5913, 0.4996], ["O", "2i", 0.3165, 0.987, 0.028], ["O", "2i", 0.3587, 0.2563, 0.3697], ["O", "2i", 0.3804, 0.0302, 0.6895], ["O", "2i", 0.4058, 0.6152, 0.8507]], "relaxed_in": "r²SCAN+U (U = 1 eV on Pu)", "starting_structure": "a guess, made by putting other elements into another crystal's structure, and relaxing or resizing it with learned potentials"}, "values": {"curie_temperature_K": null}, "ground_state": {"method": "r²SCAN+U", "program": "dft", "energy_above_hull_meV_per_atom": 69, "magnetic_order": "ferromagnetic", "kind_of_order_is_decided_in_this_method": false}, "notes_on_the_results": {"notes": ["Because of the f moments of Pu, none of the figures below is given as a value.", "They are fitted to E = −Σ J e·e over pairs of unit vectors, so a positive J favours parallel spins. There are 7 couplings, out to 6.9 Å, which take in those of longer bonds. Of the couplings, 2 are too small to tell from none, and taken as none. The fit has no separate term for one bond within that reach, at 6.86 Å, so its coupling is either missing or taken in by others. The fit misses the energies by 0.02 meV per spin, where those energies span 5.7 meV per spin. The spins are Pu1 2.0 and Pu2 2.0 μB, by the orders' net moments. Spin–orbit coupling is left out, and the functional describes the f moments of Pu badly, so what follows may be far from the truth.", "The chief couplings in meV, each with the first atom's number of such neighbours: Pu2–Pu2 +2.33 (1 at 3.76 Å), +0.07 (1 at 5.95 Å), +0.08 (1 at 6.12 Å); Pu1–Pu2 +1.91 (2 at 3.82 Å), +2.24 (2 at 4.09 Å).", "All of one atom's couplings add up to: Pu1 +8.31, Pu2 +6.64 meV.", "In the model this order is stable against every small turn, so no spiral, canting or other order lies lower.", "In a classical Monte Carlo (UppASD) it orders at 5.7 K, against 28 K in mean field. Its couplings of over a twentieth of the strongest join the spins only into chains. The Monte Carlo's figure then rests on what little holds the order together, and on the shape of the sample that was simulated, so it isn't given as a value. Whether and where the real crystal orders would also depend on quantum fluctuations and on the anisotropy, which is left out. The Curie–Weiss temperature is +28 K for these classical spins.", "Magnons, by UppASD's linear spin-wave theory without anisotropy: their band is 13 meV wide, and the stiffness D of ħω = Dq² is 3.9 meV Å², the geometric mean of three principal values that run from 0.59 to 34. That is an exchange stiffness A of 0.02 pJ/m.", "The remaining notes are on the crystal's structure and ground state.", "The ground state's moments on plutonium are the spins alone, without the orbital moments that spin–orbit coupling brings. The real moments on plutonium, and their order, may be quite different, or they may vanish.", "The magnetic order is undecided, since the lowest states are too close to rank with confidence."]}, "run_times": {"this_property": ["r²SCAN+U single point, 16 runs (spin-polarised): from 53 s to 3.8 min (both of those: 21 atoms, 36 k-points) on 16 vCPUs, summing to 37 min.", "UppASD, classical Heisenberg Monte Carlo temperature scan with the model's ground state and spin waves (3 spins and 7 couplings per cell, supercells of some thousands of spins): 18 s on 16 vCPUs (AMD EPYC).", "Together these used 10 vCPU-hours."]}}